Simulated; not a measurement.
{"formula": "Sc2Ni3Ga", "space_group": "P6_3/mmc", "property": "orbital make-up of the electronic states", "method": {"name": "r²SCAN, with Löwdin's projections of the states", "program": "our DFT code", "known_error": "In our tests on 61 crystals, our DFT code and VASP agreed within 0.05 eV on a centre and 1 point on a share nine times in ten, but another choice of orbitals often changes a share by 10 to 60% of itself, and typically moves a centre by 0.1 eV, or by 0.3 for an early metal's d and 0.7 for a metal's p."}, "notes": ["Our DFT code projects the states on free atoms' orbitals, made orthogonal by Löwdin's method, and our own script averages over energy, so counts and shares are approximate.", "A shell's centre is the mean energy of the middle 80% of its filled states, over all its element's atoms, and its marks are the means around their 10% and 90% points. Its count includes its share of the bonds, so a formally empty shell has one too.", "Energies are from the Fermi level, and states are counted down to −12 eV, or −17 for Sc 3d, Ga 4s and Ga 4p. A shell may have gaps between its marks, so its centre is a mean and needn't be a level. Weight in a distant band can pull a mark far out, and the centre too.", "Densities of states are of both spins, and are converged to about 5%, except beside narrow peaks and in dips. Those at the Fermi level are averaged over about 0.1 eV, so beside a steep edge they take in its tail.", "The rest of the states lies in shells that aren't named, such as most elements' outer s, or in no orbital, as between the atoms. Most metals' empty p shells aren't projected on, so their neighbours' counts and shares take in part of that weight.", "The d shell of Sc is wide enough to take in part of the neighbours' states, so its weight in the filled states and at the Fermi level can be too high."], "structure": {"cell": {"a": 5.005, "c": 7.82}, "sites": [["Sc", "4f", "1/3", "2/3", 0.0611], ["Ni", "6h", 0.8293, 0.6586, 0.25], ["Ga", "2a", 0, 0, 0]], "relaxed_in": "r²SCAN", "starting_structure": "a calculated one from the Open Quantum Materials Database"}, "values": {"filled_shells": {"Sc 3d": {"electrons_per_atom": 1.9, "centre_eV": -2.19, "lower_mark_eV": -4.8, "upper_mark_eV": -0.4}, "Ni 3d": {"electrons_per_atom": 8.8, "centre_eV": -2.12, "lower_mark_eV": -3.4, "upper_mark_eV": -1.0}, "Ga 4s": {"electrons_per_atom": 1.3, "centre_eV": -7.32, "lower_mark_eV": -8.8, "upper_mark_eV": -2.8}, "Ga 4p": {"electrons_per_atom": 2.8, "centre_eV": -3.23, "lower_mark_eV": -5.6, "upper_mark_eV": -0.5}}, "states_at_the_fermi_level_per_eV_per_atom": 0.63, "mean_states_per_eV_per_atom_in_ranges_from_the_fermi_level": {"−1.5 to 0 eV": 1.11, "−0.3 to 0 eV": 0.6, "0 to 0.3 eV": 0.63, "0 to 1.5 eV": 0.96}, "shares_at_the_fermi_level_percent": {"Ni 3d": 39, "Sc 3d": 32, "Ga 4p": 15, "Ga 4s": 1, "the rest": 13}, "states_at_the_fermi_level_per_eV_per_atom_of_its_element": {"Sc 3d": 0.62, "Ni 3d": 0.49, "Ga 4s": 0.023, "Ga 4p": 0.56}}, "ground_state": {"method": "r²SCAN", "program": "our DFT code", "energy_above_hull_meV_per_atom": 0, "magnetic_order": "none"}, "notes_on_the_results": {"notes": ["Within 1.5 eV of the Fermi level the density of states, per eV and atom and averaged over about 0.1 eV, is highest (2.50) at −1.25 eV. It stays above half of that from −1.48 to −0.98 eV. Within 1.5 eV of the Fermi level it is lowest (0.50) at +0.30 eV."]}, "run_times": {"this_property": ["Our DFT code, r²SCAN single point with density of states (12 atoms, 320 k-points, 2,025-point k-mesh for the density of states): 17 s on 16 vCPUs (AMD EPYC)."]}}